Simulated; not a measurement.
{"formula": "YAgMgF6", "space_group": "P4_2nm", "property": "point defect", "of": {"defect": "Ag on Y's site"}, "method": {"name": "r²SCAN supercell at one k-point, searched from several starting structures in PBEsol, corrected for its size, and set against HSE06's band edges", "program": "VASP 6.6.1, with our DFT code for the band edges and the permittivity, and pydefect 0.10.1 for the correction"}, "notes": ["Charges from 0 to −4 were calculated, in a supercell of 72 atoms whose images lie 10.2 Å apart. There, at one mean-value k-point, away from Γ, VASP relaxed 22 defect structures with PBEsol, and then, with r²SCAN, the best at each charge that the defect held. A relaxation stops, often at its first step in the second functional, once it is predicted to gain under 4 meV more in the first or 8 meV in the second, and that gain is counted. One that runs out of steps may have up to 50 meV left. The size correction (after Kumagai and Oba) uses a static permittivity of 6.0 to 7.1 by axis.", "Each charge's spin was chosen at a k-point that splits degenerate levels, and in PBEsol unless another came close there, so a higher one may be the true one. Only the nearest neighbours are listed, so longer bonds may be left out.", "The remaining notes are on the crystal's structure and ground state.", "r²SCAN puts Cu's and Ag's filled d levels too high, so such a compound's gap is typically 1 to 2 eV too narrow, and can close."], "caution": "Some of these results are doubtful; see the notes after them.", "values": {"stable_charges": null, "transition_levels": null, "formation_energy_with_fermi_level_at_valence_band_top_eV": null, "formation_energy_with_fermi_level_in_mid_gap_eV": null}, "structure": {"cell": {"a": 5.111, "c": 10.054}, "sites": [["Ag", "2a", 0, 0, 0], ["Y", "2a", 0, 0, 0.3283], ["Mg", "2a", 0, 0, 0.6669], ["F", "4c", 0.1736, 0.1736, 0.5092], ["F", "4c", 0.2011, 0.2011, 0.8031], ["F", "4c", 0.2267, 0.2267, 0.1856]], "relaxed_in": "r²SCAN", "starting_structure": "a calculated one from the Alexandria database"}, "ground_state": {"method": "r²SCAN", "program": "our DFT code", "energy_above_hull_meV_per_atom": 92, "magnetic_order": "none"}, "notes_on_the_results": {"notes": ["The band edges are HSE06's, by our DFT code, 4.9 eV apart. Aligned by the mean electrostatic potential, HSE06's valence-band top lies 1.09 eV below r²SCAN's, and its conduction-band bottom 0.52 eV above r²SCAN's, whose gap is 3.31 eV with the supercell's settings. Unless it is said below, a deep level stays put while those edges move, so its depth changes by that edge's shift.", "The defect's levels aren't settled, since at a charge of 0 and −1 a run didn't finish or didn't settle, and at a charge of −3 and −4 the whole cell rearranged. Started from the same rearrangement, the perfect supercell gains nothing that matters in PBEsol, so the rearrangement is the defect's own, and reaches too far for this cell.", "The study goes on without counting those runs of the defect, so none of the numbers below is settled. That leaves no calculated state at a charge of −3 and −4, though one there may be stable. It may lie far lower, so any formation energy below may be far too high, and any charge beyond those that were calculated is a guess. As the Fermi level rises through the gap, the defect's charge goes from 0 to −1, then −2. (0/−1) lies 1.33 eV above the valence-band top and 3.60 eV below the conduction-band bottom. (−1/−2) lies 1.81 eV above the valence-band top and 3.12 eV below the conduction-band bottom.", "At a charge of −2, it has 6 F at 2.43 to 2.56 Å and 1 Ag at 2.90 Å, where Y had 6 F at 2.17 to 2.21 Å, and lies 0.5 Å off the site, and 3 F atoms have moved 0.8 to 0.9 Å off their sites. At a charge of −1, with one unpaired electron and 51% of the atoms' spin on one Ag, it has 6 F at 2.17 to 2.47 Å, where Y had 6 F at 2.17 to 2.21 Å. At a charge of 0, with two unpaired electrons, it has 6 F at 2.20 to 2.36 Å, where Y had 6 F at 2.17 to 2.21 Å.", "Formation energy, not settled: −1.76 eV with the Fermi level in mid-gap (0.03 eV at the valence-band top and −6.69 eV at the conduction-band bottom), under the conditions of growth that favour the defect most, with chemical potentials, counted from the elements at 0 K, of −0.76 eV for Ag and −13.10 eV for Y, in equilibrium with solid YAgF₄ (structure by analogy) and solid AgF₂ from the Materials Project. Under the conditions that favour it least, it costs 1.17 eV more. Where the energy is below zero, the defect would form until it had moved the Fermi level. These energies put the crystal 92 meV per atom above its competing phases of other formulas, so it is taken as level with them, which narrows the chemical potentials' range or fixes them.", "At a charge of −1 the defect can capture an electron from the conduction-band bottom, which frees 3.12 eV. Its luminescence isn't settled, since its levels aren't, so these numbers are only for information. The atoms then move, by 17.0 amu^½ Å in mass-weighted distance, and give 2.00 eV to phonons, so the emission peaks at 1.12 eV. Of that relaxation, 0.73 eV is the correction for the cell's size, mostly for the ions' polarisation beyond it. The motion and its forces are only those within the cell. By the forces that set off that motion, the phonons' mean energy is 38 meV, and so the Huang–Rhys factor is 53. That makes the band 0.65 eV wide at half its height in the cold, and 0.82 eV at 300 K. The two states' parabolas cross 0.16 eV up, which is the classical barrier to capture without light. Any error in HSE06's gap passes into these energies.", "At a charge of 0, −1, −3 and −4 at least one starting structure didn't settle, or rearranged the whole cell, and is left out. Where Ag has a partly filled d or f shell, its levels are less sure, since r²SCAN misplaces such a shell. No run was made at a positive charge, since the search stops where PBEsol shows no level of the defect's own for more holes, so such a state isn't ruled out.", "These further numbers aren't settled. States at a charge of −3 and −4 aren't counted, since the whole cell rearranged. If they are counted, then by r²SCAN's own states, at 0, −1, −2, −3 and −4, (−2/−4) lies 1.52 eV below the conduction-band bottom, and the uncounted state at a charge of −3 misses being stable by 0.59 eV."], "on_the_method": {"known_error": "This sort of defect wasn't checked systematically, but donors' levels deeper than 0.1 eV were 0.4 eV from measured ones on average, and anion vacancies' 0.6 eV; formation energies were 0.5 eV off for Schottky and Frenkel pairs, nearly all in halides, and a like calculation of neutral oxygen vacancies was 0.8 eV off."}}, "run_times": {"this_property": ["Our DFT code, r²SCAN single point (18 atoms, 75 k-points): 9 s on 4 vCPUs (Intel Xeon).", "Our DFT code, HSE06 single point with band energies (18 atoms, 18 k-points, bands at 1 k-point): 32 s on 16 vCPUs (AMD EPYC).", "Our DFT code, r²SCAN single point with band energies (18 atoms, 64 k-points, bands at 4 k-points): 12 s on 4 vCPUs (Intel Xeon).", "Our DFT code, r²SCAN DFPT Γ-point phonons, permittivity and Born charges with their ground state (18 atoms, 75 k-points, further k-points of its own for the field's response): 54 s on 16 vCPUs (AMD EPYC).", "pydefect, finite-size charge corrections, 23 runs: 2 to 4 s each on 4 vCPUs, summing to 69 s.", "Its runs, timed or not, include those on the perfect crystal, and any on an element, but not those behind its hull of competing phases."]}}